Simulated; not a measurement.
{"formula": "AgGaSiO4", "space_group": "I-4", "property": "band gap", "method": {"name": "HSE06, without phonons or spin–orbit coupling, but for the values that name the coupling", "program": "dft", "known_error": "In our tests on 80 compounds of Cu or Ag, HSE06 missed the measured gap by 0.35 eV on average, and was usually too narrow."}, "notes": ["HSE06's band edges were sought on its k-mesh, at points where the ground state's bands lie at or near their edges, and where its own levels pointed to a narrower gap. So a place that symmetry doesn't fix is usually taken from those bands, and is only rough.", "Coordinates of k are in the reciprocal axes of the conventional cell."], "structure": {"cell": {"a": 5.064, "c": 7.623}, "sites": [["Ag", "2a", 0, 0, 0], ["Ga", "2b", 0, 0, 0.5], ["Si", "2c", 0, 0.5, 0.25], ["O", "8g", 0.1366, 0.2705, 0.369]], "relaxed_in": "r²SCAN", "starting_structure": "a calculated one from the Alexandria database"}, "values": {"band_gap_eV": 3.58, "gap_type": "indirect", "valence_top_at": "near k = (0.13, 0.67, 0)", "conduction_bottom_at": "Γ", "least_direct_gap_eV": 4.09, "least_direct_gap_at": "Γ", "band_gap_with_spin_orbit_eV": 3.52}, "ground_state": {"method": "r²SCAN", "program": "dft", "energy_above_hull_meV_per_atom": 48, "band_gap_eV": 2.26, "magnetic_order": "none"}, "notes_on_the_results": {"notes": ["The gap with spin–orbit coupling is HSE06's, less the 0.06 eV that the coupling takes from the gap in r²SCAN on this structure."]}, "run_times": {"this_property": ["HSE06 single point with band energies (7 atoms, 5×5×5 k-mesh, bands at 5 k-points): 20 s on 16 vCPUs (AMD EPYC).", "r²SCAN+SOC single point with band energies (7 atoms, 5×5×5 k-mesh, with a search for the band edges over many further k-points): 10 s on 16 vCPUs (AMD EPYC).", "Together these used 8.0 vCPU-minutes.", "Of these, the runs added for a study of the band edges with spin–orbit coupling (methods run: r²SCAN+SOC) used 2.7 vCPU-minutes.", "A calculation may also rest on runs that weren't added for it."]}}